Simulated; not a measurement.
{"formula": "ZrPd15Sn4", "space_group": "P4/mmm", "property": "Bader charges", "method": {"name": "r²SCAN, with Bader's analysis of the density", "program": "our DFT code", "known_error": "In our tests on over 100 crystals, our DFT code's and VASP's mean charges of an element differed by 0.01 e in the median, and by about 0.3 e at most, in perchlorates, where our DFT code's match a calculation with all the electrons."}, "notes": ["Sites are numbered by element in the order of the structure's list, and are given only where an element's atoms differ by 0.05 e or more.", "A Bader charge is not an oxidation state: in a salt it's usually smaller, and in an alloy it also counts how the atoms share the space.", "Our own script averages the atoms' charges, and gives any maximum of the density on a bond between two like atoms of a non-metal or metalloid to those atoms.", "Electrons between the atoms, as in an electride, count as an atom's unless the density has a maximum there.", "The values leave out spin–orbit coupling."], "structure": {"cell": {"a": 4.003, "c": 19.994}, "sites": [["Zr", "1a", 0, 0, 0], ["Pd", "1c", 0.5, 0.5, 0], ["Pd", "2e", 0, 0.5, 0.5], ["Pd", "2h", 0.5, 0.5, 0.1992], ["Pd", "2h", 0.5, 0.5, 0.3995], ["Pd", "4i", 0, 0.5, 0.0987], ["Pd", "4i", 0, 0.5, 0.2997], ["Sn", "2g", 0, 0, 0.2014], ["Sn", "2g", 0, 0, 0.4006]], "relaxed_in": "r²SCAN", "starting_structure": "a calculated one from the Alexandria database"}, "values": {"mean_charges_e": {"Zr": 1.83, "Pd": -0.35, "Sn": 0.86}, "charges_of_unlike_sites_e": {"Pd1": -0.55, "Pd2": -0.29, "Pd3": -0.3, "Pd4": -0.29, "Pd5": -0.44, "Pd6": -0.3}, "mean_basin_volumes_Å3": {"Zr": 12.3, "Pd": 16.4, "Sn": 15.6}}, "ground_state": {"method": "r²SCAN", "program": "our DFT code", "energy_above_hull_meV_per_atom": 0, "magnetic_order": "none"}, "run_times": {"this_property": ["Our DFT code, r²SCAN single point with Bader charges (20 atoms, 676 k-points): 38 s on 16 vCPUs (Intel Xeon)."]}}